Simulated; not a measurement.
{"formula": "Cu2MnInS4", "space_group": "I-42m", "property": "magnetic moments under pressure", "method": {"name": "r²SCAN, from cells of slightly less and more volume with the shape and atoms relaxed, at 0 K", "program": "dft", "known_error": "In our tests of r²SCAN on three strongly magnetic metals, the net moment's fall with pressure was within 12% of the measured one in two of them, but three times too small in YFe₂, and in 29 crystals whose d ln m/d ln V was 1 or more, another meta-GGA found no magnetic order in half, and typically differed by a factor of two in the rest."}, "notes": ["The remaining notes are on the crystal's structure and ground state.", "Without a U, r²SCAN can turn an insulating sulfide or selenide with moments into a metal, as r²SCAN did GaV₄S₈ in our tests, though most such metals had no gap in HSE06 either.", "r²SCAN can give a metal moments that are too large, or that the real one lacks, and can choose the wrong order."], "caution": "The crystal's structure or ground state is in some doubt; see the notes after the results.", "values": {"log_moment_slope_with_log_volume": 0.6, "hydrostatic_bulk_modulus_GPa": 72.4}, "structure": {"cell": {"a": 5.453, "c": 10.813}, "sites": [["Cu", "4d", 0, 0.5, 0.25], ["Mn", "2a", 0, 0, 0], ["In", "2b", 0, 0, 0.5], ["S", "8i", 0.2402, 0.2402, 0.1353]], "relaxed_in": "r²SCAN", "starting_structure": "a calculated one from the Alexandria database"}, "ground_state": {"method": "r²SCAN", "program": "dft", "energy_above_hull_meV_per_atom": 7, "magnetic_order": "ferromagnetic"}, "notes_on_the_results": {"notes": ["With 2% less and more volume (steps of 0.02 in ln V), and the shape and atoms relaxed, in the same magnetic order, the pressure changes by +1.51 and −1.38 GPa, which is a bulk modulus of 72.4 GPa. Each 1% of volume changes a by 0.32% and c by 0.35%.", "The integral of the spin density's size, which is 0.64 μB per atom, changes by −1.20% when squeezed and by +1.18% when stretched, so d ln m/d ln V is 0.60. The net moment doesn't change.", "The remaining notes are on the crystal's structure and ground state.", "The Mn ions lie on a symmetry axis and, by a rough count from the net moment, may have their d level partly filled. Uniform strains that split it led to no clearly lower state, but no run started from a Jahn–Teller distortion that alternates from ion to ion. So r²SCAN could have missed a gap that needs such a distortion, or an order of the orbitals or charges."]}, "run_times": {"this_property": ["r²SCAN relaxation in a fixed cell, 5 runs (8 atoms, 600 k-points, spin-polarised): from 16 s (1 step) to 28 s (3 steps) on 16 vCPUs (AMD EPYC), summing to 97 s."]}}